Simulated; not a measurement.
{"formula": "RaLaCuTe3", "space_group": "Cmcm", "property": "electric field gradients and quadrupole couplings", "method": {"name": "r²SCAN+rVV10", "program": "dft", "known_error": "In our tests on 74 crystals, 83 quadrupole couplings of various elements lay typically 10% from the measured ones, and within 25% four times in five, though small ones can be far off."}, "notes": ["The gradients are for atoms at rest. Vzz is the tensor's principal value of largest size. A coupling is the size of eQVzz/h, for the isotope's tabulated quadrupole moment Q (Stone, IAEA, INDC(NDS)-0833, 2021). A site's number counts its element's sites in the structure's order.", "Spin–orbit coupling is left out, which can move the gradients at and beside Te. In our tests it moved some heavy elements' by next to nothing, and Bi's in Bi₂Se₃ by over half.", "We haven't compared a gradient at Ra with measurement, so the known error doesn't cover it.", "The remaining notes are on the crystal's structure and ground state.", "Nearly all the compounds of Ra from which the hull is built are copies of like elements' compounds, so a missing competing phase is likelier than usual.", "r²SCAN+rVV10 puts Cu's and Ag's filled d levels too high, so such a compound's gap is typically 0.6 to 1.1 eV too narrow, and can close.", "With spin–orbit coupling a gap in r²SCAN+rVV10 is usually too narrow, so it needn't be nearer the real one than the gap without."], "caution": "Some of these results are doubtful; see the notes after them.", "structure": {"cell": {"a": 4.568, "b": 15.076, "c": 11.898}, "sites": [["Ra", "4c", 0, 0.2546, 0.25], ["La", "4a", 0, 0, 0], ["Cu", "4c", 0, 0.5356, 0.25], ["Te", "4c", 0, 0.9351, 0.25], ["Te", "8f", 0, 0.3608, 0.5694]], "relaxed_in": "r²SCAN+rVV10", "starting_structure": "a guess, made by putting other elements into another crystal's structure, with its cell estimated from like compounds, by learned potentials and a fit to DFT's volumes"}, "values": {"sites": {"Ra": {"Vzz_1e21_V_per_m2": 4.87, "asymmetry": 0.98}, "La": {"Vzz_1e21_V_per_m2": -1.71, "asymmetry": 0.8, "isotope": "139La", "quadrupole_coupling_size_MHz": 8.5, "highest_NQR_line_MHz": 1.7}, "Cu": {"Vzz_1e21_V_per_m2": -1.04, "asymmetry": 0.06, "Vzz_axis": "along c", "isotope": "63Cu", "quadrupole_coupling_size_MHz": 5.54, "highest_NQR_line_MHz": 2.77}, "Te1": {"Vzz_1e21_V_per_m2": -15.9, "asymmetry": 0.91}, "Te2": {"Vzz_1e21_V_per_m2": 15.4, "asymmetry": 0.11}}}, "ground_state": {"method": "r²SCAN+rVV10", "program": "dft", "energy_above_hull_meV_per_atom": 0, "magnetic_order": "none"}, "notes_on_the_results": {"notes": ["By Löwdin's projections, Cu's d orbitals hold 9.84 electrons, and dxy + dx²−y² − (dxz + dyz)/2 − dz² is +0.02, with z along the axis of Vzz. These counts move charge from anions to cations, so they compare only between sites with like neighbours, and to about 0.03 electron. A positive imbalance makes Vzz more positive, but uneven p orbitals, which aren't counted, often outweigh it.", "Where the asymmetry is near 1, Vzz's sign and axis say little."]}, "run_times": {"this_property": ["r²SCAN+rVV10 single point with electric field gradients (12 atoms, 96 k-points): 88 s on 4 vCPUs (Intel Xeon).", "r²SCAN+rVV10 single point (12 atoms, 96 k-points): 1.9 min on 4 vCPUs (Intel Xeon).", "Together these used 14 vCPU-minutes."]}}